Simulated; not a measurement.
{"formula": "Pd2AgAl3", "space_group": "P4/mmm", "property": "plasma frequency and Fermi velocity", "method": {"name": "r²SCAN", "program": "The DFT code and BoltzTraP2 26.3.1", "known_error": "In our tests on 28 metals, its plasma frequencies missed the measured ones by 13% in the median and were mostly too high, most of all in the magnets Fe and FeSn, at 1.7 and 2.6 times the measured."}, "notes": ["BoltzTraP2 interpolated the bands from 216 irreducible k-points. The sums over the Fermi surface are at 300 K, without spin–orbit coupling. The plasma frequency is Drude's, unscreened. All electrons are taken to have one mean free path λ, which isn't calculated. Correlations that make electrons heavier are left out."], "values": {"plasma_frequency_eV": 7.26, "rms_fermi_velocity_1e5_m_per_s": 11.2, "resistivity_times_mean_free_path_1e-16_ohm_m2": 10.8, "lowest_plasma_frequency_eV": 6.79, "highest_plasma_frequency_eV": 7.48, "resistivity_times_mean_free_path_along_best_axis_1e-16_ohm_m2": 10.2, "resistivity_times_mean_free_path_along_worst_axis_1e-16_ohm_m2": 12.0}, "structure": {"cell": {"a": 3.082, "c": 9.356}, "sites": [["Pd", "2g", 0, 0, 0.3368], ["Ag", "1a", 0, 0, 0], ["Al", "1d", 0.5, 0.5, 0.5], ["Al", "2h", 0.5, 0.5, 0.1825]], "relaxed_in": "r²SCAN", "starting_structure": "a calculated one from the Alexandria database"}, "ground_state": {"method": "r²SCAN", "program": "dft", "energy_above_hull_meV_per_atom": 62, "magnetic_order": "none"}, "notes_on_the_results": {"notes": ["The plasma frequency is 7.48 eV in the ab plane and 6.79 along c, with a root mean square of 7.26. On their own k-mesh, these sums have 0.24 states per eV and atom at the Fermi level.", "The resistivity times λ is 10.2 × 10⁻¹⁶ Ω m² in the ab plane and 12.0 along c, with a harmonic mean of 10.8."]}, "run_times": {"this_property": ["r²SCAN single point with band energies, 3 runs (6 atoms, 486 k-points): from 11 s (bands at 98 k-points) to 17 s (bands at 320 k-points) on 4 vCPUs (AMD EPYC), summing to 44 s.", "BoltzTraP2, band interpolation and Boltzmann transport, 2 runs (6 atoms, 4 bands): 13 s (216 irreducible k-points) and 17 s (98 irreducible k-points) on 4 vCPUs (AMD EPYC).", "Together these used 4.9 vCPU-minutes."]}}